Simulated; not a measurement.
{"formula": "ThCuPO", "space_group": "P4/nmm", "property": "electric field gradients and quadrupole couplings", "method": {"name": "r²SCAN", "program": "dft", "known_error": "In our tests on 74 crystals, 83 quadrupole couplings of various elements lay typically 10% from the measured ones, and within 25% four times in five, though small ones can be far off."}, "notes": ["The gradients are for atoms at rest. Vzz is the tensor's principal value of largest size. A coupling is the size of eQVzz/h, for the isotope's tabulated quadrupole moment Q (Stone, IAEA, INDC(NDS)-0833, 2021).", "Spin–orbit coupling is left out, which can move the gradients at and beside Th. In our tests it moved some heavy elements' by next to nothing, and Bi's in Bi₂Se₃ by over half.", "We haven't compared a gradient at Th with measurement, so the known error doesn't cover it.", "The remaining notes are on the crystal's structure and ground state.", "r²SCAN puts Cu's and Ag's filled d levels too high, so such a compound's gap is typically 0.6 to 1.1 eV too narrow, and can close."], "caution": "Some of these results are doubtful; see the notes after them.", "values": {"sites": {"Th": {"Vzz_1e21_V_per_m2": 10.4, "asymmetry": 0.0, "isotope": "229Th", "quadrupole_coupling_size_MHz": 784, "highest_NQR_line_MHz": 235}, "Cu": {"Vzz_1e21_V_per_m2": 0.24, "asymmetry": 0.0, "Vzz_axis": "along c", "isotope": "63Cu", "quadrupole_coupling_size_MHz": 1.25, "highest_NQR_line_MHz": 0.625}, "P": {"Vzz_1e21_V_per_m2": 0.36, "asymmetry": 0.0}, "O": {"Vzz_1e21_V_per_m2": 0.94, "asymmetry": 0.0, "isotope": "17O", "quadrupole_coupling_size_MHz": 0.583, "highest_NQR_line_MHz": 0.175}}}, "structure": {"origin_choice": 2, "cell": {"a": 3.893, "c": 8.303}, "sites": [["Th", "2c", 0.25, 0.25, 0.3335], ["Cu", "2a", 0.75, 0.25, 0], ["P", "2c", 0.25, 0.25, 0.8319], ["O", "2b", 0.75, 0.25, 0.5]], "relaxed_in": "r²SCAN", "starting_structure": "a calculated one from the Materials Project"}, "ground_state": {"method": "r²SCAN", "program": "dft", "energy_above_hull_meV_per_atom": 0, "magnetic_order": "none"}, "notes_on_the_results": {"notes": ["By Löwdin's projections, Cu's d orbitals hold 9.72 electrons, and dxy + dx²−y² − (dxz + dyz)/2 − dz² is +0.03, with z along the axis of Vzz. These counts move charge from anions to cations, so they compare only between sites with like neighbours, and to about 0.03 electron. A positive imbalance makes Vzz more positive, but uneven p orbitals, which aren't counted, often outweigh it.", "At Th, P and O, a coarser mesh of k-points may change the gradient by up to a quarter, or by 0.04 × 10²¹ V/m² where it is small."]}, "run_times": {"this_property": ["r²SCAN single point with electric field gradients (8 atoms, 3,150 k-points): 13 s on 16 vCPUs (AMD EPYC).", "r²SCAN single point with electric field gradients (8 atoms, 1,440 k-points): 21 s on 4 vCPUs (AMD EPYC).", "r²SCAN single point (8 atoms, 648 k-points): 15 s on 4 vCPUs (AMD EPYC).", "Together these used 5.9 vCPU-minutes."]}}